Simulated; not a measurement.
{"formula": "ScNbCo2Bi2", "space_group": "Pmn2_1", "property": "surface energy and band edges", "of": {"face": "(1 0 0)", "termination": "ScNbCo2Bi2, with ScNbCo2Bi2 at 2.16 Å beneath it as cut"}, "method": {"name": "r²SCAN on a slab, with HSE06 for the band edges that are marked so", "program": "dft", "known_error": "In our tests on ten faces, ionisation energies were on average 0.4 eV off in HSE06 and 0.8 in r²SCAN, and up to 1.1 and 1.7 too low (MgO), and seven faces' affinities 0.3 and 0.4 eV off on average, and up to 0.9 and 1.2; the surface energy is untested."}, "notes": ["The slab has no spin, so any moment that Co would take up at the face is left out.", "The band edges are the crystal's own, and leave out the face's states in the gap.", "The cut breaks 7.6 Co–Bi (2.64 to 2.66 Å), 7.6 Nb–Bi (3.07 to 3.08 Å), 7.6 Sc–Bi (3.03 to 3.04 Å), 3.8 Nb–Co (2.63 Å) and 3.8 Sc–Co (2.67 Å) bonds per nm², for the two new faces together.", "The slab is bare and stoichiometric. A learned potential (PET-OMat) chose its cut and starting positions, from which r²SCAN relaxed it, with its middle held. A reconstruction may have been missed.", "The remaining notes are on the crystal's structure and ground state.", "r²SCAN puts the magnetic metals Cr, Fe and Co too low in energy beside many of their compounds, so one that has been made can seem unstable, most of all where that element is among its competing phases."], "caution": "The crystal's structure or ground state is in some doubt; see the notes after the results.", "structure": {"cell": {"a": 4.323, "b": 8.624, "c": 6.109}, "sites": [["Sc", "2a", 0, 0.1251, 0], ["Nb", "2a", 0, 0.6251, 0.0271], ["Co", "2a", 0, 0.3864, 0.2817], ["Co", "2a", 0, 0.8574, 0.2451], ["Bi", "2a", 0, 0.1213, 0.5], ["Bi", "2a", 0, 0.6283, 0.5297]], "relaxed_in": "r²SCAN", "starting_structure": "a calculated one from the Open Quantum Materials Database", "slab": {"atoms": 60, "thickness_A": 21.6, "surface_cell": {"a": 6.11, "b": 8.62, "gamma": 90.0}}}, "values": {"surface_energy_J_per_m2": 1.53, "ionisation_energy_eV": 4.12, "electron_affinity_eV": 3.25, "ionisation_energy_hse06_eV": 4.22, "electron_affinity_hse06_eV": 3.18, "gap_at_face_eV": 0.24, "empty_surface_states_below_conduction_bottom_eV": 0.62, "tensile_surface_stress_averaged_over_directions_N_per_m": 1.5, "outer_atoms_move_out_from_slab_middle_A": {"Sc": -0.06, "Nb": -0.28, "Co": {"least": -0.27, "greatest": -0.16}, "Bi": 0.26}}, "ground_state": {"method": "r²SCAN", "program": "dft", "energy_above_hull_meV_per_atom": 57, "magnetic_order": "none"}, "notes_on_the_results": {"notes": ["The values leave out spin–orbit coupling, which takes the crystal's gap from 0.86 to 0.86 eV, and can move both band edges.", "The remaining notes are on the crystal's structure and ground state.", "Spin–orbit coupling narrows the gap in r²SCAN little, if at all. In our tests on such compounds of Pb, Bi or Po, that gap was typically 20 to 30% narrower than HSE06's, which may itself be too wide."]}, "run_times": {"this_property": ["The learned potential PET-OMat, first guess at the structure, which DFT may not use (12 atoms): 7 s on 4 vCPUs (AMD EPYC).", "The learned potential PET-OMat, screening and relaxations of candidate slabs, 3 runs (at most 128 atoms): from 36 s (1 face) to 3.5 min (13 faces) on 16 vCPUs, summing to 5.3 min.", "r²SCAN relaxation in a fixed cell, 10 runs (cell with vacuum): from 52 s (24 atoms, 24 k-points, 6 steps) to 7.8 min (72 atoms, 25 k-points, 6 steps) on 16 vCPUs (Intel Xeon), summing to 25 min.", "r²SCAN single point, 7 runs: from 39 s (24 atoms, 12 k-points, cell with vacuum) to 4.0 min (24 atoms, 35 k-points, cell with vacuum) on 4 vCPUs (Intel Xeon), summing to 13 min.", "r²SCAN single point, 15 runs: from 25 s (36 atoms, 20 k-points, cell with vacuum) to 6.3 min (72 atoms, 49 k-points, cell with vacuum) on 16 vCPUs, summing to 36 min.", "r²SCAN single point with band energies, 2 runs (cell with vacuum): 1.9 min (36 atoms, 35 k-points, bands at 26 k-points) and 3.2 min (60 atoms, 20 k-points, bands at 16 k-points) on 16 vCPUs (Intel Xeon).", "r²SCAN single point with band energies (12 atoms, 108 k-points, bands at 1 k-point): 28 s on 4 vCPUs (Intel Xeon).", "HSE06 single point with band energies (12 atoms, 108 k-points, bands at 4 k-points): 71 s on 16 vCPUs (Intel Xeon).", "HSE06 single point, 4 runs (cell with vacuum): from 98 s (24 atoms, 12 k-points) to 9.4 min (48 atoms, 9 k-points) on 16 vCPUs (Intel Xeon), summing to 16 min.", "Together these used 25 vCPU-hours.", "These runs were for 4 cuts of its faces together."]}}